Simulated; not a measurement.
{"formula": "C8H6ClF3N2O4", "space_group": "P-1", "property": "effective masses", "method": {"name": "r²SCAN+rVV10 without spin–orbit coupling or phonons, as the bare bands' conductivity masses, averaged over each edge's carriers at 300 K", "program": "The DFT code and BoltzTraP2 26.3.1"}, "notes": ["A carrier's mass is the harmonic mean over directions.", "The distance to the next band is the least at one k-point, among the states within 0.1 eV of the edge.", "A density-of-states mass gives the effective density of states at 300 K, and can lie under the conductivity mass where a band isn't parabolic.", "Values are capped at 50 mₑ. A heavier mass is only rough, and the interpolation's noise can make it far too light.", "Coordinates of k are in the reciprocal axes of the conventional cell.", "The remaining notes are on the crystal's structure and ground state.", "In a crystal of molecules, the gap in r²SCAN+rVV10 was typically 35 to 45% narrower than by G₀W₀ in our tests."], "structure": {"cell": {"a": 7.201, "b": 8.843, "c": 9.148, "alpha": 62.73, "beta": 81.31, "gamma": 77.79}, "sites": [["C", "2i", 0.2194, 0.3004, 0.4492], ["C", "2i", 0.2373, 0.2097, 0.3424], ["C", "2i", 0.2325, 0.1742, 0.9706], ["C", "2i", 0.2427, 0.1617, 0.1264], ["C", "2i", 0.2505, 0.0199, 0.9617], ["C", "2i", 0.2676, 0.002, 0.2665], ["C", "2i", 0.2791, 0.8599, 0.1013], ["C", "2i", 0.2882, 0.847, 0.2566], ["H", "2i", 0.2058, 0.4169, 0.106], ["H", "2i", 0.2109, 0.2975, 0.8631], ["H", "2i", 0.2426, 0.0207, 0.8443], ["H", "2i", 0.2817, 0.952, 0.5201], ["H", "2i", 0.2937, 0.7436, 0.0862], ["H", "2i", 0.3075, 0.7243, 0.3645], ["O", "2i", 0.1656, 0.623, 0.9363], ["O", "2i", 0.1874, 0.6522, 0.6637], ["O", "2i", 0.3445, 0.823, 0.7255], ["O", "2i", 0.4565, 0.5226, 0.8253], ["N", "2i", 0.226, 0.2864, 0.1805], ["N", "2i", 0.262, 0.0391, 0.3989], ["Cl", "2i", 0.2897, 0.6527, 0.7877], ["F", "2i", 0.0919, 0.2388, 0.5759], ["F", "2i", 0.1649, 0.469, 0.3628], ["F", "2i", 0.3849, 0.2747, 0.5147]], "relaxed_in": "r²SCAN+rVV10", "starting_structure": "a measured one from the Crystallography Open Database"}, "values": {"electron_mass_mₑ": 10, "electron_masses_by_direction_mₑ": {"along c": 5.3, "at 9° from a": 11, "normal to the ac plane": "over 50"}, "electron_density_of_states_mass_mₑ": 7.7, "effective_density_of_conduction_states_at_300_K_per_cm3": 5.3e+20, "conduction_bottom_at": "zone-boundary point k = (0, 0, 0.5)", "distance_to_the_next_conduction_band_eV": 0.03, "hole_mass_mₑ": 8.7, "hole_masses_by_direction_mₑ": {"along a": 3.6, "at 8° from c": 14, "normal to the ac plane": "over 50"}, "hole_density_of_states_mass_mₑ": 8.6, "effective_density_of_valence_states_at_300_K_per_cm3": 6.3e+20, "valence_top_at": "zone-boundary point k = (0, 0.5, 0.5)", "distance_to_the_next_valence_band_eV": 0.19}, "ground_state": {"method": "r²SCAN+rVV10", "program": "dft", "energy_above_hull_meV_per_atom": 521, "magnetic_order": "none"}, "notes_on_the_results": {"notes": ["Electrons, whose edge lies at the zone-boundary point k = (0, 0, 0.5): 5.31 mₑ along c, 10.7 at 9° from a and 110 normal to the ac plane, with a harmonic mean of 10.3. Their density-of-states mass, with all bands and valleys, is 7.69 mₑ. At the edge's own wavevector, the next band lies 0.23 eV higher. Among the states within 0.1 eV of the edge, that vertical distance falls to about 0.03 eV.", "The valence band comes within 0.02 eV of its top at the zone-boundary point k = (0, 0, 0.5) too.", "Holes, whose edge lies at the zone-boundary point k = (0, 0.5, 0.5): 3.64 mₑ along a, 14.3 at 8° from c and 2100 normal to the ac plane, with a harmonic mean of 8.69. Their band comes within 0.02 eV of that edge at the zone-boundary point k = (0, 0, 0.5), where the gap counts as direct. Their density-of-states mass, with all bands and valleys, is 8.61 mₑ. At the edge's own wavevector, the next band lies 0.27 eV lower. Among the states within 0.1 eV of the edge, that vertical distance falls to about 0.19 eV.", "The remaining notes are on the crystal's structure and ground state.", "Its volume ends 9% smaller than in the measured structure from which it began. The calculation leaves out thermal and zero-point expansion."], "on_the_method": {"known_error": "We have no test on crystals of molecules or on bands as narrow as its electrons' and holes', whose masses depend strongly on the functional, and whose real carriers often hop as small polarons."}}, "run_times": {"this_property": ["r²SCAN+rVV10 single point with band energies, 5 runs (48 atoms, 24 k-points): from 15 s (bands at 1 k-point) to 1.7 min (bands at 320 k-points) on 16 vCPUs (Intel Xeon), summing to 4.3 min.", "BoltzTraP2, band interpolation and Boltzmann transport (48 atoms, 5 bands, 329 irreducible k-points): 3 s on 4 vCPUs (Intel Xeon).", "Together these used 69 vCPU-minutes."]}}